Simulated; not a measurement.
{"film": "amorphous InGaZnO₄ (cooled at 270 K/ps)", "defect": "an oxygen vacancy", "method": "Plane-wave PAW DFT in VASP 6.6.1, with the potentials In_d, Ga_d_GW, Zn, O and H, at 450 eV, in a periodic amorphous cell of about 72 metal atoms, made self-consistent at the one k-point (¼, ¼, ¼). Each run begins with a rough one in PBEsol, which in a charged cell gives a BRMIX warning, as it starts from neutral atoms. Every run is a single point at a structure that r²SCAN relaxed in our DFT code, in a cell that a learned potential had quenched. A defect's structure is a minimum from a search about one site. It needn't be the lowest there, nor its charge the stable one. The cell has one defect for about 100 O, and a uniform background cancels any charge. Its O are matched to the perfect film's by the least movement, which also names any vacant site, and a distance from the defect is from the nearest of that site and its H. r²SCAN and LAK are meta-GGAs, and HSE06 is a screened hybrid. A shift is a core electron's binding energy, as XPS sees it, less its element's mean in the perfect cell. An initial-state shift has no hole, and is that of the depth of r²SCAN's 1s level, for the metals too. A shift with the hole comes from the cost in total energy of taking an electron from one atom's O 1s, In 3d, Ga 2p or Zn 2p shell and out of the cell, while the valence electrons relax, without spin, and the atoms and the other core electrons are held. That cost less the 1s level's depth is set against its mean over eight O, or two atoms of that metal, drawn at random from the perfect cell, and the difference is added to the initial-state shift. A defect's cell is aligned with the perfect one on the levels of the half of the atoms that lie furthest from the defect. The atoms described are any hydroxyl's O, the nearest metal to any H on metal and, where electrons are trapped, the nearby metal or pair of metals whose spheres gain most s electrons in r²SCAN. Beside an H, those must also match the metals that hold the electrons in our DFT code. If that leaves no O or no metal, the most changed one is added, which is that within 4 Å whose 1s level the defect moves most, up or down. In, Ga and Zn count as bonded to O within 2.65, 2.35 and 2.5 Å, and to H within 2.45, 2.2 and 2.25, and H to O within 1.3. Sites with no such form, which can be most of them, give no value. Two sites that lead to one form count once, and a quantity is over those that have it in all its methods.", "film's_making": "The film is modelled by 8 cubic, periodic and stoichiometric cells of 168 atoms, with no surface and no hydrogen of their own. A learned potential cooled each from a melt, at 270 K/ps from 1,900 to 700 K, at no pressure. r²SCAN relaxed the cells to zero pressure, though a cube keeps a shear stress of about 1 GPa, and aged them: it put a vacancy (neutral, and +2) or a proton at each O, or a hydride beside each metal atom, relaxed, undid that and relaxed again, and kept any form that was over 0.04 eV lower with no O–O or metal–metal bond. A wider search can still find lower ones. A sputtered or ALD film isn't made so, and its structure may differ.", "known_errors": "An initial-state shift can have the wrong sign beside a defect: in our first 450 or so defects, r²SCAN's hole added 0.4 to 1.0 eV at a hydroxyl, and took 0.3 to 1.0 eV from a metal with trapped electrons, 0.2 ± 0.1 from a hydride's metal and 0.1 ± 0.2 from an O beside a vacancy. Beside a charged defect that was alone, with no free carriers, the shifts would be roughly 0.2 eV higher for each positive charge and lower for each negative one, which can be 100% of them, and that isn't added. The few drawn atoms leave the zero of the shifts with a hole unsure by about 0.04 eV, or 8% of a shift of 0.5 eV. In five defects' cells, a cutoff of 600 eV or four k-points moved r²SCAN's shifts by at most 0.01 eV, or 2% of their mean size. Between gases, such shifts were within about 5% of those of PySCF with all electrons, though each metal had only two or three gases. No larger cell was tried, and no second code has repeated a film.", "lab_check": "Against hydroxyls' measured O 1s shifts in eight crystalline hydroxides and oxyhydroxides, r²SCAN's were 14% (0.16 eV) off on average, mostly too small, which passes our bar of 25%. LAK's and HSE06's were 12% off. In amorphous InGaZnO₄, ZnGa₂O₄ and ZnAl₂O₄, seven separations of O 1s from a metal's line, less the same in that metal's own oxide, were 92% (0.23 eV) off in r²SCAN, which misses that bar, though the sources themselves scatter by 0.1 to 0.3 eV. The shifts of metal–metal bonds in GaSe and InSe had the right sign and were 33% too small, but are too few for a test. No shift at a vacancy or a hydride was checked.", "summary_of": "XPS shifts", "density_g/cm³": 5.75, "cells": 8, "the Ga 2p shift of a metal with a share of the trapped electrons at charge 0, with the hole, in eV": {"values": 19, "how_many_of_those_are_of_a_form_that": {"leaves a lasting rearrangement of the film": 6, "relaxes to another structure in HSE06": 1, "is shallow in r²SCAN, and may ionise in a larger cell": 1}, "mean": {"r²SCAN": -0.45, "LAK": -0.48, "HSE06": -0.5}, "standard_deviation": {"r²SCAN": 0.25, "LAK": 0.26, "HSE06": 0.29}, "least": {"r²SCAN": -0.9, "LAK": -0.92}, "most": {"r²SCAN": 0.08, "LAK": 0.07, "HSE06": 0.06}, "mean_by_the_atom's_neighbours,_or_for_a_hydroxyl's_H_by_its_O's": {"3 O (16 values)": {"r²SCAN": -0.48, "LAK": -0.51, "HSE06": -0.54}, "4 O (3 values)": {"r²SCAN": -0.3, "LAK": -0.32, "HSE06": -0.32}}}, "the Ga 2p shift of the most changed metal within 4 Å at charge +2, with the hole, in eV": {"values": 8, "how_many_of_those_are_of_a_form_that": {"leaves a lasting rearrangement of the film": 5, "lies over another that a wider search found at its site": 1}, "mean": {"r²SCAN": 0.75, "LAK": 0.73, "HSE06": 0.8}, "standard_deviation": {"r²SCAN": 0.33, "LAK": 0.32}, "least": {"r²SCAN": 0.33, "LAK": 0.33, "HSE06": 0.34}, "most": {"r²SCAN": 1.38, "LAK": 1.36, "HSE06": 1.55}}, "the In 3d shift of a metal with a share of the trapped electrons at charge 0, with the hole, in eV": {"values": 28, "how_many_of_those_are_of_a_form_that": {"relaxes to another structure in HSE06": 6, "leaves a lasting rearrangement of the film": 5}, "mean": {"r²SCAN": -0.22, "LAK": -0.23, "HSE06": -0.28}, "standard_deviation": {"r²SCAN": 0.26, "LAK": 0.26, "HSE06": 0.29}, "most": {"r²SCAN": 0.35, "LAK": 0.3, "HSE06": 0.37}, "mean_by_the_atom's_neighbours,_or_for_a_hydroxyl's_H_by_its_O's": {"3 O (5 values)": {"r²SCAN": -0.07, "LAK": -0.09, "HSE06": -0.09}, "4 O (16 values)": {"r²SCAN": -0.29, "LAK": -0.3, "HSE06": -0.35}, "5 O (7 values)": {"r²SCAN": -0.17, "LAK": -0.18, "HSE06": -0.24}}}, "the In 3d shift of the most changed metal within 4 Å at charge +2, with the hole, in eV": {"values": 14, "how_many_of_those_are_of_a_form_that": {"leaves a lasting rearrangement of the film": 4, "relaxes to another structure in HSE06": 3, "lies over another that a wider search found at its site": 1}, "mean": {"r²SCAN": 0.42, "LAK": 0.41, "HSE06": 0.45}, "standard_deviation": {"r²SCAN": 0.26, "LAK": 0.26, "HSE06": 0.29}, "least": {"r²SCAN": 0.02, "LAK": 0.04, "HSE06": 0.02}, "most": {"r²SCAN": 0.85, "LAK": 0.83}, "mean_by_the_atom's_neighbours,_or_for_a_hydroxyl's_H_by_its_O's": {"4 O (4 values)": {"r²SCAN": 0.62, "LAK": 0.59, "HSE06": 0.7}, "5 O (8 values)": {"r²SCAN": 0.31, "LAK": 0.31, "HSE06": 0.33}}}, "the O 1s shift of the most changed O within 4 Å at charge +2, with the hole, in eV": {"values": 34, "how_many_of_those_are_of_a_form_that": {"leaves a lasting rearrangement of the film": 15, "relaxes to another structure in HSE06": 3, "lies over another that a wider search found at its site": 4}, "mean": {"r²SCAN": 0.59, "LAK": 0.6, "HSE06": 0.62}, "standard_deviation": {"r²SCAN": 0.56, "LAK": 0.58, "HSE06": 0.58}, "least": {"r²SCAN": -0.94, "LAK": -0.99, "HSE06": -1.0}, "most": {"r²SCAN": 1.4, "LAK": 1.42, "HSE06": 1.47}, "mean_by_the_atom's_neighbours,_or_for_a_hydroxyl's_H_by_its_O's": {"In2Ga (4 values)": {"r²SCAN": -0.02, "LAK": -0.01, "HSE06": 0.0}, "In2Zn2 (3 values)": {"r²SCAN": 0.3, "LAK": 0.3, "HSE06": 0.32}, "InGa2 (6 values)": {"r²SCAN": 1.15, "LAK": 1.19, "HSE06": 1.21}, "InGaZn2 (5 values)": {"r²SCAN": 0.63, "LAK": 0.61, "HSE06": 0.64}}}, "the O 1s shift of the most changed O within 4 Å at charge 0, with the hole, in eV": {"values": 32, "how_many_of_those_are_of_a_form_that": {"leaves a lasting rearrangement of the film": 8, "relaxes to another structure in HSE06": 5, "is shallow in r²SCAN, and may ionise in a larger cell": 1}, "mean": {"r²SCAN": -0.06, "LAK": -0.08, "HSE06": -0.08}, "standard_deviation": {"r²SCAN": 0.45, "LAK": 0.46}, "most": {"HSE06": 0.7}, "mean_by_the_atom's_neighbours,_or_for_a_hydroxyl's_H_by_its_O's": {"Ga2Zn (3 values)": {"r²SCAN": 0.18, "LAK": 0.18, "HSE06": 0.17}, "In2GaZn (3 values)": {"r²SCAN": -0.13, "LAK": -0.16, "HSE06": -0.15}, "In2Zn2 (3 values)": {"r²SCAN": -0.35, "LAK": -0.4, "HSE06": -0.39}, "In3 (4 values)": {"LAK": -0.78, "HSE06": -0.78}, "InGaZn (3 values)": {"r²SCAN": 0.19, "LAK": 0.17, "HSE06": 0.18}}}, "the Zn 2p shift of a metal with a share of the trapped electrons at charge 0, with the hole, in eV": {"values": 11, "how_many_of_those_are_of_a_form_that": {"leaves a lasting rearrangement of the film": 3, "relaxes to another structure in HSE06": 2}, "mean": {"r²SCAN": 0.18, "LAK": 0.16, "HSE06": 0.13}, "standard_deviation": {"r²SCAN": 0.41, "LAK": 0.42, "HSE06": 0.45}, "most": {"r²SCAN": 0.93, "LAK": 0.93, "HSE06": 0.94}}, "the Zn 2p shift of the most changed metal within 4 Å at charge +2, with the hole, in eV": {"values": 12, "how_many_of_those_are_of_a_form_that": {"leaves a lasting rearrangement of the film": 6, "lies over another that a wider search found at its site": 2}, "mean": {"r²SCAN": 0.52, "LAK": 0.53, "HSE06": 0.55}, "standard_deviation": {"r²SCAN": 0.35, "HSE06": 0.37}, "least": {"r²SCAN": -0.32, "LAK": -0.37, "HSE06": -0.33}, "most": {"r²SCAN": 0.95}, "mean_by_the_atom's_neighbours,_or_for_a_hydroxyl's_H_by_its_O's": {"3 O (5 values)": {"r²SCAN": 0.57, "LAK": 0.57, "HSE06": 0.61}, "4 O (7 values)": {"r²SCAN": 0.48, "LAK": 0.51, "HSE06": 0.52}}}, "the change from the perfect film in the mean initial-state shift of the O within 4 Å of the defect at charge +2, in eV": {"values": 34, "how_many_of_those_are_of_a_form_that": {"leaves a lasting rearrangement of the film": 15, "relaxes to another structure in HSE06": 3, "lies over another that a wider search found at its site": 4}, "mean": {"r²SCAN": 0.19}, "standard_deviation": {"r²SCAN": 0.15}, "least": {"r²SCAN": -0.13}, "most": {"r²SCAN": 0.49}}, "the change from the perfect film in the mean initial-state shift of the O within 4 Å of the defect at charge 0, in eV": {"values": 32, "how_many_of_those_are_of_a_form_that": {"leaves a lasting rearrangement of the film": 8, "relaxes to another structure in HSE06": 5, "is shallow in r²SCAN, and may ionise in a larger cell": 1}, "mean": {"r²SCAN": 0.02}, "standard_deviation": {"r²SCAN": 0.13}, "least": {"r²SCAN": -0.35}, "most": {"r²SCAN": 0.28}}, "the change from the perfect film in the number of the cell's O with an initial-state shift of over +0.8 eV at charge +2": {"values": 34, "how_many_of_those_are_of_a_form_that": {"leaves a lasting rearrangement of the film": 15, "relaxes to another structure in HSE06": 3, "lies over another that a wider search found at its site": 4}, "mean": {"r²SCAN": 0.94}, "standard_deviation": {"r²SCAN": 2.17}, "least": {"r²SCAN": -4.0}, "most": {"r²SCAN": 5.0}}, "the change from the perfect film in the number of the cell's O with an initial-state shift of over +0.8 eV at charge 0": {"values": 32, "how_many_of_those_are_of_a_form_that": {"leaves a lasting rearrangement of the film": 8, "relaxes to another structure in HSE06": 5, "is shallow in r²SCAN, and may ionise in a larger cell": 1}, "mean": {"r²SCAN": -0.25}, "standard_deviation": {"r²SCAN": 0.95}, "least": {"r²SCAN": -4.0}, "most": {"r²SCAN": 1.0}}}